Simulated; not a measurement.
{"formula": "Ba5Y", "space_group": "P4/mmm", "property": "relaxed structure and formation energy", "method": {"name": "r²SCAN", "program": "dft", "known_error": "On alloys and other crystals with few anions or none in our tests, it missed measured formation enthalpies by 0.05 eV per atom and volumes by 1.5% on average. Its competing phases and elements may have used any of our builds. Put on one zero, their energies agreed within 0.13 meV per atom in nine of ten, but about one magnetic run in fifty ended in another state."}, "notes": ["A learned potential took the relaxation's first steps, and DFT finished it. No distortion of lower symmetry was looked for, except any that an order of spins or orbitals brings, so the crystal may be unstable against one.", "The hull is built from a list of measured and predicted phases of these elements, in the same method. Most of those were relaxed by a learned potential and then loosely by DFT, which in a few left the potential's cell as it was.", "In our tests the cohesive energies of 22 transition metals missed by 0.4 eV per atom on average, and a compound carries its elements' errors in proportion.", "The states at the Fermi level are averaged over about 0.1 eV.", "A label such as Ba1 counts that element's sites, in the structure's order.", "Our list of phases has no other structure of this formula, so none was compared.", "r²SCAN can give a metal moments that are too large, or that the real one lacks, and can choose the wrong order."], "caution": "Some of these results are doubtful; see the notes after them.", "structure": {"cell": {"a": 4.32, "c": 19.178}, "sites": [["Ba", "1a", 0, 0, 0], ["Ba", "2g", 0, 0, 0.3677], ["Ba", "2h", 0.5, 0.5, 0.1826], ["Y", "1d", 0.5, 0.5, 0.5]], "relaxed_in": "r²SCAN", "before_relaxation": {"source": "a calculated one from the Alexandria database", "space_group": "P4/mmm", "cell": {"a": 4.489, "c": 16.821}, "sites": [["Ba", "1a", 0, 0, 0], ["Ba", "2g", 0, 0, 0.3684], ["Ba", "2h", 0.5, 0.5, 0.1895], ["Y", "1d", 0.5, 0.5, 0.5]]}}, "values": {"formation_energy_eV_per_atom": 0.114, "energy_above_hull_meV_per_atom": 114, "cohesive_energy_eV_per_atom": 2.27, "band_gap_eV": 0.0, "states_at_fermi_level_per_eV_per_atom": 0.96, "unenhanced_sommerfeld_coefficient_mJ_per_K2_per_mol_of_atoms": 2.26, "density_g_per_cm3": 3.6, "volume_Å3_per_atom": 59.65, "magnetic_order": "ferromagnetic", "kind_of_order_is_decided_in_this_method": false, "net_moment_μB_per_formula_unit": 0.89, "dimensions_of_bonding": 3, "is_polar": false, "nearest_neighbours_Å": {"Ba–Y": 3.97, "Ba–Ba": 4.32}, "neighbours": {"Ba1": "12 Ba (4 at 4.32 and 8 at 4.65 Å) [cuboctahedron]", "Ba2": "4 Y at 3.97 Å and 8 Ba (4 at 4.32 and 4 at 4.68 Å)", "Ba3": "12 Ba (4 at 4.32, 4 at 4.65 and 4 at 4.68 Å) [cuboctahedron]", "Y": "8 Ba at 3.97 Å and 4 Y at 4.32 Å [cuboctahedron]"}, "lowest_mixture_of_other_formulas": [{"formula": "Ba", "share_of_atoms": 0.833}, {"formula": "Y", "share_of_atoms": 0.167}], "energy_above_that_mixture_meV_per_atom": 114}, "notes_on_the_results": {"notes": ["The formation energy is relative to bcc Ba and hcp Y (ferromagnetic in r²SCAN, unlike the real metal; the moments lower that metal by about 40 meV per Y atom).", "The magnetic order is undecided, since the lowest states are too close to rank with confidence.", "A distortion to a lower symmetry shifts atoms by up to 0.08 Å, which is averaged out in the structure that is given."]}, "run_times": {"relaxation_and_ground_state": ["The learned potential PET-MAD, first guess at the structure, which DFT may not use (6 atoms): 10 s on 4 vCPUs (Intel Xeon).", "r²SCAN single point, 22 runs: from 10 s (6 atoms, 98 k-points, light settings) to 1.8 min (12 atoms, 64 k-points, spin-polarised, light settings) on 4 vCPUs, summing to 16 min.", "r²SCAN single point, 6 runs (spin-polarised): from 9 s (12 atoms, 64 k-points, light settings) to 4.6 min (24 atoms, 64 k-points, light settings) on 16 vCPUs, summing to 8.3 min.", "r²SCAN relaxation, 20 runs: from 16 s (6 atoms, 256 k-points, 6 steps) to 13 min (24 atoms, 81 k-points, spin-polarised, 7 steps) on 16 vCPUs, summing to 46 min.", "r²SCAN relaxation (6 atoms, 128 k-points, 7 steps): 48 s on 4 vCPUs (Intel Xeon).", "r²SCAN single point with band energies (12 atoms, 128 k-points, bands at 59 k-points, spin-polarised): 62 s on 16 vCPUs (AMD EPYC).", "Together these used 16 vCPU-hours."]}}